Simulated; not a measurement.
{"formula": "Ba4In2Te2S5", "space_group": "P4/mbm", "property": "core-level shift in X-ray photoemission", "of": {"line": "Ba 3d", "reference": "barium, in space group 229"}, "method": {"name": "r²SCAN without spin–orbit coupling, with a core electron taken out of one atom in a supercell of 52 atoms, and the valence electrons relaxed (ΔSCF). Our own script subtracts the reference crystal's result", "program": "VASP 6.6.1, with our DFT code and pydefect 0.10.1 for a charged supercell's images", "known_error": "In our tests on 31 lines of mostly covalent crystals with a gap and no oxygen or halogen, it missed the measured shifts by 0.3 eV on average, usually too high, and by about 0.9 in diamond, AlN and ZnS, while in ionic oxides most shifts were about 1 eV too high."}, "notes": ["The hole leaves the supercell charged. The screening part includes a correction of +0.31 eV for its periodic images, with the electrons' permittivity of 5.7 to 6.2 that our DFT code gives in r²SCAN.", "Counted from the valence band's top, as the known error's measurements of such crystals are too, a shift tells as much of that top as of the atom's charge. Counted from the Fermi level, as most spectra are, the line would lie higher by up to that top's real distance from the conduction band. The top is r²SCAN's, whose error differs between kinds of state, so a small shift between two crystals with unlike tops may be the functional's.", "If the valence band's top is mainly of the p states of Te, spin–orbit coupling would raise it, and the shift with it, by tenths of an eV.", "The sites of Ba are numbered as the structure lists them, and a value without a site is the mean over its atoms.", "A positive shift is a higher binding energy than the reference's. The initial-state part is from the level's depth in the ground state, and the screening part is positive where the hole is screened less well than in the reference. Satellites, vibrations and surfaces are left out.", "The level's depth is from the crystal's own cell, and the screening part from two runs of the supercell with the same settings, with the hole and without. There the hole's atom is a species of its own, and the others may have softer PAW files.", "The reference was calculated at its measured structure.", "The remaining notes are on the crystal's structure and ground state.", "The gap in r²SCAN+rVV10 is typically 20 to 30% too narrow, by our tests.", "With spin–orbit coupling a gap in r²SCAN+rVV10 is usually too narrow, so it needn't be nearer the real one than the gap without."], "values": {"binding_energy_from_the_valence_band_top_eV": 779.32, "binding_energy_shift_eV": -1.18, "initial_state_part_eV": -2.54, "screening_part_eV": 1.36, "binding_energy_from_the_valence_band_top_by_site_eV": {"Ba1": 779.62, "Ba2": 779.03}, "binding_energy_shift_by_site_eV": {"Ba1": -0.88, "Ba2": -1.47}, "initial_state_part_by_site_eV": {"Ba1": -2.27, "Ba2": -2.81}, "screening_part_by_site_eV": {"Ba1": 1.38, "Ba2": 1.34}, "counted_from": "the valence band's top", "reference_counted_from": "the Fermi level"}, "structure": {"cell": {"a": 8.37, "c": 11.042}, "sites": [["Ba", "4e", 0, 0, 0.2815], ["Ba", "4g", 0.1576, 0.6576, 0], ["In", "4f", 0, 0.5, 0.3396], ["Te", "4h", 0.185, 0.685, 0.5], ["S", "2a", 0, 0, 0], ["S", "8k", 0.3433, 0.8433, 0.1952]], "relaxed_in": "r²SCAN+rVV10", "starting_structure": "a calculated one from the Materials Project"}, "ground_state": {"method": "r²SCAN+rVV10", "program": "our DFT code", "energy_above_hull_meV_per_atom": 0, "magnetic_order": "none"}, "run_times": {"this_property": ["Our DFT code, r²SCAN DFPT permittivity and Born charges with their ground state (26 atoms, 36 k-points, further k-points of its own for the field's response): 39 s on 16 vCPUs (AMD EPYC).", "pydefect, image-charge correction: 1 s on 4 vCPUs (Intel Xeon).", "Its runs, timed or not, include those on its reference."]}}